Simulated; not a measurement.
{"formula": "PtCu8", "space_group": "I4/mmm", "property": "relaxed structure and formation energy", "method": {"name": "r²SCAN", "program": "dft", "known_error": "On alloys and other crystals with few anions or none in our tests, it missed measured formation enthalpies by 0.05 eV per atom and volumes by 1.5% on average. Its competing phases and elements may have used any of our builds. Put on one zero, their energies agreed within 0.13 meV per atom in nine of ten, but about one magnetic run in fifty ended in another state."}, "notes": ["A learned potential took the relaxation's first steps, and DFT finished it. No distortion of lower symmetry was looked for, except any that an order of spins or orbitals brings, so the crystal may be unstable against one.", "The values with spin–orbit coupling rest on a further run, with no atom moved. All the others leave it out.", "The hull is built from a list of measured and predicted phases of these elements, in the same method. Most of those were relaxed by a learned potential and then loosely by DFT, which in a few left the potential's cell as it was.", "In our tests the cohesive energies of 22 transition metals missed by 0.4 eV per atom on average, and a compound carries its elements' errors in proportion.", "The states at the Fermi level are averaged over about 0.1 eV.", "A label such as Cu1 counts that element's sites, in the structure's order.", "The formation energy is relative to fcc Pt and fcc Cu.", "Our list of phases has no other structure of this formula, so none was compared."], "structure": {"cell": {"a": 7.677, "c": 3.642}, "sites": [["Pt", "2a", 0, 0, 0], ["Cu", "8h", 0.3294, 0.3294, 0], ["Cu", "8i", 0.3373, 0, 0]], "relaxed_in": "r²SCAN", "before_relaxation": {"source": "a calculated one from the Alexandria database", "space_group": "I4/mmm", "cell": {"a": 7.758, "c": 3.706}, "sites": [["Pt", "2a", 0, 0, 0], ["Cu", "8h", 0.3299, 0.3299, 0], ["Cu", "8i", 0.337, 0, 0]]}}, "values": {"formation_energy_eV_per_atom": -0.073, "energy_above_hull_meV_per_atom": 5, "cohesive_energy_eV_per_atom": 4.17, "band_gap_eV": 0.0, "states_at_fermi_level_per_eV_per_atom": 0.28, "unenhanced_sommerfeld_coefficient_mJ_per_K2_per_mol_of_atoms": 0.66, "density_g_per_cm3": 10.89, "volume_Å3_per_atom": 11.92, "magnetic_order": "none", "formation_energy_with_spin_orbit_eV_per_atom": -0.068, "band_gap_with_spin_orbit_eV": 0.0, "states_at_fermi_level_with_spin_orbit_per_eV_per_atom": 0.29, "dimensions_of_bonding": 3, "is_polar": false, "nearest_neighbours_Å": {"Cu–Cu": 2.5, "Pt–Cu": 2.59}, "neighbours": {"Pt": "12 Cu (4 at 2.59 and 8 at 2.60 Å) [cuboctahedron]", "Cu1": "10 Cu at 2.51 to 2.62 Å and 2 Pt at 2.60 Å [cuboctahedron]", "Cu2": "11 Cu at 2.50 to 2.58 Å and 1 Pt at 2.59 Å [cuboctahedron]"}, "shortest_distances_of_other_pairs_Å": {"Pt–Pt": 3.64}, "lowest_mixture_of_other_formulas": [{"formula": "PtCu7", "space_group": "Fm-3m", "share_of_atoms": 0.889, "formation_energy_eV_per_atom": -0.088, "structure_is_from": "Alexandria"}, {"formula": "Cu", "share_of_atoms": 0.111}], "energy_above_that_mixture_meV_per_atom": 5}, "notes_on_the_results": {"notes": ["The relaxed crystal is itself among the listed phases, one from Alexandria.", "No lower state came from starting with parallel spins."]}, "run_times": {"relaxation_and_ground_state": ["The learned potential PET-MAD, first guess at the structure, which DFT may not use (9 atoms): 15 s on 4 vCPUs (AMD EPYC).", "r²SCAN single point, 5 runs (9 atoms): from 9 s (320 k-points, light settings) to 19 s (1,029 k-points) on 4 vCPUs (AMD EPYC), summing to 67 s.", "r²SCAN relaxation (9 atoms, 360 k-points, 6 steps): 18 s on 4 vCPUs (AMD EPYC).", "r²SCAN single point with band energies (9 atoms, 375 k-points, bands at 229 k-points): 10 s on 16 vCPUs (AMD EPYC).", "r²SCAN single point with density of states (9 atoms, 192 k-points, 1,536-point k-mesh for the density of states): 16 s on 4 vCPUs (AMD EPYC).", "r²SCAN+SOC single point with density of states (9 atoms, 192 k-points, 1,536-point k-mesh for the density of states): 20 s on 16 vCPUs (AMD EPYC).", "Together these used 16 vCPU-minutes."]}}